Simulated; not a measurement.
{"formula": "CsLiCl2", "space_group": "P4/nmm", "property": "band gap under pressure", "method": {"name": "r²SCAN+rVV10, from cells of slightly less and more volume with the shape and atoms relaxed, at 0 K", "program": "dft", "known_error": "In our tests of r²SCAN on nine mostly stiff crystals without moments, the gap's dE/d ln V was on average 1.0 eV from the measured one and its dE/dP 7 meV per GPa, though a soft crystal's error per GPa can be many times that."}, "notes": ["The remaining notes are on the crystal's structure and ground state.", "The gap of a halide in r²SCAN+rVV10 is typically 25 to 35% too narrow, by our tests."], "structure": {"origin_choice": 2, "cell": {"a": 4.866, "c": 9.348}, "sites": [["Cs", "2c", 0.25, 0.25, 0.3018], ["Li", "2c", 0.25, 0.25, 0.919], ["Cl", "2a", 0.75, 0.25, 0], ["Cl", "2c", 0.25, 0.25, 0.6695]], "relaxed_in": "r²SCAN+rVV10", "starting_structure": "a calculated one from the Materials Project"}, "values": {"gap_slope_with_pressure_meV_per_GPa": 194, "gap_slope_with_log_volume_eV": -4.24, "least_direct_gap_slope_with_log_volume_eV": -4.11, "hydrostatic_bulk_modulus_GPa": 21.9}, "ground_state": {"method": "r²SCAN+rVV10", "program": "dft", "energy_above_hull_meV_per_atom": 3, "band_gap_eV": 5.92, "magnetic_order": "none"}, "notes_on_the_results": {"notes": ["With 2% less and more volume (steps of 0.02 in ln V), and the shape and atoms relaxed, the pressure changes by +0.46 and −0.41 GPa, which is a bulk modulus of 21.9 GPa. Each 1% of volume changes a by 0.29% and c by 0.41%.", "The r²SCAN+rVV10 gap changes by +82 meV when squeezed and by −87 meV when stretched, so dE/d ln V is −4.24 eV and dE/dP is 193.7 meV per GPa.", "The least direct gap changes by +79 meV when squeezed and by −86 meV when stretched, so its dE/d ln V is −4.11 eV and its dE/dP is 187.8 meV per GPa."]}, "run_times": {"this_property": ["r²SCAN+rVV10 relaxation in a fixed cell, 5 runs (8 atoms, 192 k-points): from 6 s (2 steps) to 9 s (4 steps) on 16 vCPUs (AMD EPYC), summing to 36 s.", "r²SCAN+rVV10 single point with band energies, 3 runs (8 atoms, 75 k-points): from 7 s (bands at 23 k-points) to 9 s (bands at 30 k-points) on 4 vCPUs (AMD EPYC), summing to 25 s.", "Together these used 11 vCPU-minutes."]}}